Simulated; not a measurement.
{"formula": "RuPSe", "space_group": "P2_1/c", "property": "point defect", "of": {"defect": "N on Se's site"}, "method": {"name": "r²SCAN supercell at one k-point, searched from several starting structures in PBEsol, corrected for its size, and set against HSE06's band edges", "program": "VASP 6.6.1, with our DFT code for the band edges and the permittivity, and pydefect 0.10.1 for the correction", "known_error": "Twenty-four acceptors' levels were 0.26 eV from measured ones on average, and mostly too deep; formation energies were 0.5 eV off for Schottky and Frenkel pairs, nearly all in halides, and a like calculation of neutral oxygen vacancies was 0.8 eV off."}, "notes": ["Charges from +3 to −1 were calculated, in a supercell of 72 atoms whose images lie 11.2 Å apart. There, at one mean-value k-point, away from Γ, VASP relaxed 15 defect structures with PBEsol, and then, with r²SCAN, the best at each charge that the defect held. A relaxation stops, often at its first step in the second functional, once it is predicted to gain under 4 meV more in the first or 8 meV in the second, and that gain is counted. One that runs out of steps may have up to 50 meV left. The size correction (after Kumagai and Oba) uses a static permittivity of 26 to 27 by axis.", "Only the nearest neighbours are listed, so longer bonds may be left out."], "caution": "Some of these results are doubtful; see the notes after them.", "values": {"host_band_gap_eV": 0.82, "stable_charges": null, "transition_levels": [{"charges": "0/-1", "above_valence_band_eV": null, "below_conduction_band_eV": null}], "formation_energy_with_fermi_level_at_valence_band_top_eV": {"0": null, "-1": null}, "formation_energy_with_fermi_level_in_mid_gap_eV": null, "growth_for_these_energies": {"favours_the_defect": "most", "chemical_potentials_from_elements_at_0_K_eV": {"N": -1.03, "Se": -0.56}, "in_equilibrium_with": ["the phases into which the crystal would decompose, in its place", "N₂ gas at 1000 K and 1 bar", "solid RuP₂ from the Materials Project", "solid RuSe₂ from the Materials Project", "solid RuP from the Materials Project"]}, "unpaired_electrons": {"0": 1, "-1": 0}}, "structure": {"cell": {"a": 5.937, "b": 5.948, "c": 6.016, "beta": 112.01}, "sites": [["Ru", "4e", 0.2355, 0.0098, 0.2102], ["P", "4e", 0.3553, 0.1282, 0.6203], ["Se", "4e", 0.1657, 0.6234, 0.308]], "relaxed_in": "r²SCAN", "starting_structure": "a calculated one from the Materials Project"}, "ground_state": {"method": "r²SCAN", "program": "our DFT code", "energy_above_hull_meV_per_atom": 157, "magnetic_order": "none"}, "notes_on_the_results": {"notes": ["Aligned by the mean electrostatic potential, HSE06's valence-band top lies 0.39 eV below r²SCAN's, and its conduction-band bottom 0.09 eV above r²SCAN's, whose gap is 0.34 eV with the supercell's settings. Unless it is said below, a deep level stays put while those edges move, so its depth changes by that edge's shift.", "At a charge of −1, it has 1 P at 1.80 Å and 3 Ru at 2.23 to 2.48 Å, where Se had 1 P at 2.40 Å and 3 Ru at 2.44 Å. At a charge of +1, it has 1 P at 1.72 Å and 3 Ru at 2.22 to 2.57 Å, where Se had 1 P at 2.40 Å and 3 Ru at 2.44 Å.", "These energies put the crystal 69 meV per atom above its competing phases of other formulas, so it is taken as level with them, which narrows the chemical potentials' range or fixes them.", "The following capture's numbers are only for information, and aren't settled, since the energy of one of its two charges isn't. At a charge of 0 the defect can capture an electron from the conduction-band bottom, which frees 0.61 eV. Its luminescence isn't settled, since with the atoms held the charge of −1 came out below its relaxed state, so these numbers are only for information. The relaxation is −0.02 eV within the cell, and −0.07 eV with the correction for its size, which would put the emission's peak at 0.68 eV. This capture is at the level (0/−1), 0.21 eV above the valence-band top and 0.61 eV below the conduction-band bottom. That isn't among the levels above, since the state at a charge of 0 misses being stable by 0.24 eV where it comes nearest. In that state, with one unpaired electron and 43% of the atoms' spin on one Ru, it has 1 P at 1.72 Å and 3 Ru at 2.21 to 2.58 Å, where Se had 1 P at 2.40 Å and 3 Ru at 2.44 Å.", "At a charge of −1 the search missed a lower structure, that of the next charge, so its energy and levels aren't settled. The charge 0 misses being stable by 0.24 eV. But its hole is taken to move with the valence-band top from r²SCAN to HSE06, which adds 0.39 eV, while those at +1 aren't, in much the same structure. So it may be stable, and its energy and levels aren't settled. That charge may be the lowest in mid-gap, so the energy there isn't settled. Whether a charge more positive than 0 is stable isn't known, since that turns on an energy that this method can't give.", "These numbers aren't settled, and are only for information. The charges that came out stable are +1 and −1. With the Fermi level at the valence-band top, the formation energy came out at 3.82 eV at a charge of +3, 3.22 eV at +2, 2.79 eV at +1, 3.48 eV at 0 and 3.69 eV at −1. Counted from the valence-band top, the runs put the level (+1/−1) at 0.45 eV. In mid-gap the formation energy came out at 3.20 eV.", "N₂ is taken as no richer than at 1000 K and 1 bar, and all else is at 0 K. No growth is in equilibrium with so unstable a crystal. Its own atoms' chemical potentials are on average 0.07 eV higher than those that are used, and one element's may be many times that, which would shift the formation energies, but not the levels.", "The remaining notes are on the crystal's structure and ground state.", "The crystal lies 157 meV per atom above another structure of this formula, one from our own calculations in space group P2_1/c too but with its atoms arranged differently.", "In r²SCAN, a gap as narrow as this crystal's is often half the real one, or less."]}, "run_times": {"this_property": ["Our DFT code, r²SCAN single point (12 atoms, 48 k-points): 6 s on 4 vCPUs (Intel Xeon 6975P-C).", "Our DFT code, HSE06 single point with band energies (12 atoms, 80 k-points, bands at 3 k-points): 2.1 min on 16 vCPUs (AMD EPYC).", "Our DFT code, HSE06 single point (12 atoms, 80 k-points): 64 s on 16 vCPUs (AMD EPYC).", "Our DFT code, r²SCAN single point with band energies (12 atoms, 96 k-points, bands at 4 k-points): 13 s on 4 vCPUs (AMD EPYC).", "Our DFT code, r²SCAN DFPT Γ-point phonons, permittivity and Born charges with their ground state (12 atoms, 120 k-points, further k-points of its own for the field's response): 1.9 min on 16 vCPUs (AMD EPYC).", "pydefect, finite-size charge corrections, 18 runs: 2 to 3 s each on 4 vCPUs, summing to 45 s.", "Its runs, timed or not, include those on the perfect crystal, and any on an element, but not those behind its hull of competing phases."]}}